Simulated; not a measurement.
{"formula": "Zn2AlCr3Se8", "space_group": "R-3m", "property": "electric field gradients and quadrupole couplings", "method": {"name": "r²SCAN", "program": "dft", "known_error": "In our tests on 74 crystals, none a known magnet or with a U, 83 quadrupole couplings lay typically 10% from the measured ones, but small ones can be far off, and in four salts with nearly degenerate d orbitals Fe's Mössbauer splittings were mostly 1.6 to 3 times too large."}, "notes": ["The gradients are for atoms at rest. Vzz is the tensor's principal value of largest size. A coupling is the size of eQVzz/h, for the isotope's tabulated quadrupole moment Q (Stone, IAEA, INDC(NDS)-0833, 2021). A site's number counts its element's sites in the structure's order.", "The gradients are those of the magnetic state, whose order, uneven filling of the orbitals or slight distortion can give a site a gradient or an asymmetry that the structure's symmetry forbids. Where it makes a site's atoms differ, the largest is given. An NQR line leaves out the hyperfine field of that order, which would split it.", "The remaining notes are on the crystal's structure and ground state.", "r²SCAN can choose the wrong magnetic order, or give one to a crystal that really has none."], "caution": "Some of these results are doubtful; see the notes after them.", "values": {"sites": {"Zn": {"Vzz_1e21_V_per_m2": 0.34, "asymmetry": 0.0, "isotope": "67Zn", "quadrupole_coupling_size_MHz": 1.01, "highest_NQR_line_MHz": 0.302}, "Al": {"Vzz_1e21_V_per_m2": -0.199, "asymmetry": 0.0, "Vzz_axis": "along c", "isotope": "27Al", "quadrupole_coupling_size_MHz": 0.704, "highest_NQR_line_MHz": 0.211}, "Cr": {"Vzz_1e21_V_per_m2": -0.72, "asymmetry": 0.86, "isotope": "53Cr", "quadrupole_coupling_size_MHz": 2.61, "highest_NQR_line_MHz": 1.46}, "Se1": {"Vzz_1e21_V_per_m2": 7.16, "asymmetry": 0.0}, "Se2": {"Vzz_1e21_V_per_m2": 6.58, "asymmetry": 0.01}}}, "structure": {"cell": {"a": 7.462, "c": 18.253}, "sites": [["Zn", "6c", 0, 0, 0.3758], ["Al", "3a", 0, 0, 0], ["Cr", "9d", 0.5, 0, 0.5], ["Se", "6c", 0, 0, 0.2409], ["Se", "18h", 0.1542, 0.8458, 0.0866]], "relaxed_in": "r²SCAN", "starting_structure": "a calculated one, made by putting other elements into a structure from the Materials Project or the Crystallography Open Database and relaxing it with the learned potential PET-OMat"}, "ground_state": {"method": "r²SCAN", "program": "dft", "energy_above_hull_meV_per_atom": 6, "magnetic_order": "antiferromagnetic"}, "notes_on_the_results": {"notes": ["By Löwdin's projections, Al's p orbital along the axis of Vzz holds 0.59 electrons, and the two across it 0.58 each on average. These counts move charge from anions to cations, so they compare only between sites with like neighbours, and to about 0.03 electron. In our tests an imbalance of under 0.2 electron followed the gradient poorly.", "Where the asymmetry is near 1, Vzz's sign and axis say little.", "The remaining notes are on the crystal's structure and ground state.", "Without a U, the gap in r²SCAN of a compound with moments on an open d shell can be several times too narrow."]}, "run_times": {"this_property": ["r²SCAN single point with electric field gradients (28 atoms, 64 k-points, spin-polarised): 23 s on 16 vCPUs (AMD EPYC).", "r²SCAN single point (28 atoms, 64 k-points, spin-polarised): 44 s on 16 vCPUs (AMD EPYC).", "Together these used 18 vCPU-minutes."]}}